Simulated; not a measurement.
{"formula": "CuZn2AlSe4", "space_group": "I-42m", "property": "point defect", "of": {"defect": "Pm on Cu's site"}, "method": {"name": "r²SCAN supercell at one k-point, searched from several starting structures in PBEsol, corrected for its size, and set against HSE06's band edges, with the 4f electrons of Pm held in the core, as many as Pm³⁺ has", "program": "VASP 6.6.1, with our DFT code for the band edges and the permittivity, and pydefect 0.10.1 for the correction", "known_error": "This sort of defect wasn't checked systematically, but donors' levels deeper than 0.1 eV were 0.4 eV from measured ones on average, and anion vacancies' 0.6 eV; any level at which the 4f shell of Pm gains or loses an electron is missing, and so is any charge that needs one; formation energies were 0.5 eV off for Schottky and Frenkel pairs, nearly all in halides, and a like calculation of neutral oxygen vacancies was 0.8 eV off."}, "notes": ["The remaining notes are on the crystal's structure and ground state.", "r²SCAN puts Cu's and Ag's filled d levels too high, so such a compound's gap is typically 0.6 to 1.1 eV too narrow, and can close."], "caution": "Some of these results are doubtful; see the notes after them.", "structure": {"cell": {"a": 5.633, "c": 11.182}, "sites": [["Cu", "2a", 0, 0, 0], ["Zn", "4d", 0, 0.5, 0.25], ["Al", "2b", 0, 0, 0.5], ["Se", "8i", 0.2485, 0.2485, 0.3781]], "relaxed_in": "r²SCAN", "starting_structure": "a calculated one, made by putting other elements into a structure from the Materials Project or the Crystallography Open Database and relaxing it with the learned potential PET-OMat"}, "values": {"host_band_gap_eV": 2.24, "stable_charges": [2, 1, 0], "transition_levels": [{"charges": "+2/+1", "above_valence_band_eV": 1.71, "below_conduction_band_eV": 0.53, "kind": "electron localised at the defect"}, {"charges": "+1/0", "above_valence_band_eV": null, "below_conduction_band_eV": null}], "formation_energy_with_fermi_level_at_valence_band_top_eV": {"+2": 0.81, "+1": 2.52, "0": 4.43, "-1": 7.22, "-2": 9.52}, "formation_energy_with_fermi_level_in_mid_gap_eV": 3.05, "growth_for_these_energies": {"favours_the_defect": "most", "chemical_potentials_from_elements_at_0_K_eV": {"Pm": -4.34, "Cu": 0.0}, "in_equilibrium_with": ["elemental Cu", "solid ZnSe from the Materials Project", "solid Pm₂Se₃ from the Materials Project", "solid ZnAl₂Se₄ from the Materials Project"]}, "unpaired_electrons_outside_4f_shells": {"+2": 0, "+1": 1, "0": 0}, "capture_of_a_carrier": {"charge_before": 1, "captures": "hole", "zero_phonon_line_eV": 1.71, "relaxation_energy_eV": 0.4, "mean_phonon_energy_meV": 19, "huang_rhys_factor": null, "classical_barrier_to_nonradiative_capture_eV": 1.09, "emission_peak_if_radiative_eV": 1.31, "emission_width_at_300_K_eV": 0.34}}, "ground_state": {"method": "r²SCAN", "program": "our DFT code", "energy_above_hull_meV_per_atom": 0, "magnetic_order": "none"}, "notes_on_the_results": {"notes": ["Charges from +2 to −4 were calculated, in a supercell of 48 atoms whose images lie 10.5 Å apart. There, at one mean-value k-point, away from Γ, VASP relaxed 26 defect structures with PBEsol, and then, with r²SCAN, the best at each charge that the defect held. A relaxation stops, often at its first step in the second functional, once it is predicted to gain under 4 meV more in the first or 8 meV in the second, and that gain is counted. One that runs out of steps may have up to 50 meV left. The size correction (after Kumagai and Oba) uses a static permittivity of 9.3.", "Aligned by the mean electrostatic potential, HSE06's valence-band top lies 0.62 eV below r²SCAN's, and its conduction-band bottom 0.15 eV above r²SCAN's, whose gap is 1.47 eV with the supercell's settings. Unless it is said below, a deep level stays put while those edges move, so its depth changes by that edge's shift.", "At the level (+2/+1) the electron is localised on a single Pm (one with 4 Se neighbours). Its energy is taken from the orbital that it fills, in the distorted cell with that orbital empty, since r²SCAN would spread it out, and moves with the conduction-band bottom from r²SCAN to HSE06. The level (+1/0) isn't settled, since if the localised electron comes out too deep, it comes out too near the conduction band. The crossing (+2/0) doesn't depend on that, and lies 1.81 eV above the valence-band top.", "At a charge of +2, it has 4 Se at 2.78 Å, where Cu had 4 Se at 2.42 Å. At a charge of 0, it has 4 Se at 2.76 to 2.89 Å and 1 Zn at 2.92 Å, where Cu had 4 Se at 2.42 Å, and lies 0.4 Å off the site, and one Zn atom has moved 1.4 Å towards the defect's site. At a charge of +1 the defect has the localised electron. 73% of its orbital is on one Pm. The Pm's 4 bonds to Se, of 2.78 Å, change by between −0.02 and +0.12 Å. The Pm moves 0.50 Å relative to those neighbours.", "At a charge of −2 it or the atoms near it can rearrange, but the best such structure that was found misses being stable by 0.61 eV where it comes nearest: it has 4 Se at 2.76 to 2.91 Å and 2 Zn at 2.97 to 3.01 Å, where Cu had 4 Se at 2.42 Å, and lies 0.4 Å off the site, and 2 Zn atoms have moved 1.2 to 1.3 Å towards the defect's site.", "At a charge of +1 the defect can capture a hole from the valence-band top, which frees 1.71 eV. The atoms then move, by 9.8 amu^½ Å in mass-weighted distance, and give 0.40 eV to phonons, so the emission peaks at 1.31 eV. Of that relaxation, 0.11 eV is the correction for the cell's size, mostly for the ions' polarisation beyond it. The motion and its forces are only those within the cell. By the forces that set off that motion, the phonons' mean energy is 19 meV, and so the Huang–Rhys factor is 21. That makes the band 0.20 eV wide at half its height in the cold, and 0.34 eV at 300 K. The two states' parabolas cross 1.1 eV up, which is the classical barrier to capture without light. Any error in HSE06's gap passes into these energies. Stiff modes rule the phonons' mean energy, and far softer ones the atoms' motion, so that Huang–Rhys factor can't be trusted. This isn't the light of a transition within Pm's own d or f shells, which wasn't calculated. In our tests in GaN, this method's emission peaks were 0.15 to 0.9 eV too low.", "At a charge of −4 at least one starting structure didn't settle, or rearranged the whole cell, and is left out. The 4f electrons of Pm are held in the core, so any band edge, level or trapping that they would bring is left out.", "These numbers aren't settled, and are only for information. Counted from the valence-band top, the runs put the level (+1/0) at 1.91 eV.", "With the Fermi level at the valence-band top, the formation energy is 12.77 eV at a charge of −3 and 16.12 eV at −4. By these runs those charges are never stable, and in a larger cell the defect may not keep them.", "The charge +1 is stable by only 0.10 eV, which is within this method's error, so it may not be stable at all. Only the nearest neighbours are listed, so longer bonds may be left out."]}, "run_times": {"this_property": ["Our DFT code, r²SCAN single point (8 atoms, 75 k-points): 11 s on 4 vCPUs (AMD EPYC).", "Our DFT code, HSE06 single point (8 atoms, 75 k-points): 30 s on 16 vCPUs (AMD EPYC).", "Our DFT code, r²SCAN single point with band energies (8 atoms, 5×5×5 k-mesh, bands at 4 k-points): 12 s on 4 vCPUs (AMD EPYC).", "Our DFT code, r²SCAN DFPT Γ-point phonons, permittivity and Born charges with their ground state (8 atoms, 147 k-points, further k-points of its own for the field's response): 46 s on 16 vCPUs (AMD EPYC).", "pydefect, finite-size charge corrections, 35 runs: 1 to 9 s each on 4 vCPUs (AMD EPYC), summing to 86 s.", "Its runs, timed or not, include those on the perfect crystal, and any on an element, but not those behind its hull of competing phases."]}}